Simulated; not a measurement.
{"formula": "MgPd2In", "space_group": "P4/mmm", "property": "relaxed structure and formation energy", "method": {"name": "r²SCAN", "program": "dft", "known_error": "On alloys and other crystals with few anions or none in our tests, it missed measured formation enthalpies by 0.05 eV per atom and volumes by 1.5% on average. Its competing phases and elements may have used any of our builds. Put on one zero, their energies agreed within 0.13 meV per atom in nine of ten, but about one magnetic run in fifty ended in another state."}, "notes": ["A learned potential took the relaxation's first steps, and DFT finished it. No distortion of lower symmetry was looked for, except any that an order of spins or orbitals brings, so the crystal may be unstable against one.", "The hull is built from a list of measured and predicted phases of these elements, in the same method. Most of those were relaxed by a learned potential and then loosely by DFT, which in a few left the potential's cell as it was.", "In our tests the cohesive energies of 22 transition metals missed by 0.4 eV per atom on average, and a compound carries its elements' errors in proportion.", "The states at the Fermi level are averaged over about 0.1 eV.", "The formation energy is relative to hcp Mg, fcc Pd (ferromagnetic in r²SCAN, unlike the real metal; the moments lower that metal by about 10 meV per Pd atom) and tetragonal In."], "values": {"formation_energy_eV_per_atom": -0.66, "energy_above_hull_meV_per_atom": 42, "cohesive_energy_eV_per_atom": 3.74, "band_gap_eV": 0.0, "states_at_fermi_level_per_eV_per_atom": 0.36, "unenhanced_sommerfeld_coefficient_mJ_per_K2_per_mol_of_atoms": 0.86, "density_g_per_cm3": 8.78, "volume_Å3_per_atom": 16.64, "magnetic_order": "none", "dimensions_of_bonding": 3, "is_polar": false, "nearest_neighbours_Å": {"Mg–Pd": 2.78, "Pd–In": 2.8}, "neighbours": {"Mg": "8 Pd at 2.78 Å, 2 In at 3.15 Å and 4 Mg at 3.25 Å", "Pd": "4 Mg at 2.78 Å, 4 In at 2.80 Å and 6 Pd (1 at 3.12, 1 at 3.19 and 4 at 3.25 Å)", "In": "8 Pd at 2.80 Å, 2 Mg at 3.15 Å and 4 In at 3.25 Å"}, "lowest_mixture_of_other_formulas": [{"formula": "MgPd3In2", "space_group": "P-3m1", "share_of_atoms": 0.5, "formation_energy_eV_per_atom": -0.665, "structure_is_by_analogy": true}, {"formula": "Mg2Pd3In", "space_group": "P-3m1", "share_of_atoms": 0.5, "formation_energy_eV_per_atom": -0.709, "structure_is_from": "OQMD"}], "energy_above_that_mixture_meV_per_atom": 27}, "structure": {"cell": {"a": 3.249, "c": 6.306}, "sites": [["Mg", "1a", 0, 0, 0], ["Pd", "2h", 0.5, 0.5, 0.2472], ["In", "1b", 0, 0, 0.5]], "relaxed_in": "r²SCAN", "before_relaxation": {"source": "a calculated one from the Open Quantum Materials Database", "space_group": "P4/mmm", "cell": {"a": 3.274, "c": 6.342}, "sites": [["Mg", "1a", 0, 0, 0], ["Pd", "2h", 0.5, 0.5, 0.2458], ["In", "1b", 0, 0, 0.5]]}}, "notes_on_the_results": {"notes": ["The crystal lies 42 meV per atom above another structure of this formula, one from the Materials Project in space group Fm-3m. That structure has a formation energy of −0.702 eV per atom and 16.6 Å³ per atom, and is listed with 4 atoms in its primitive cell. On its own mesh of k-points, that structure's gap is zero in r²SCAN.", "No lower state came from starting with parallel spins."]}, "run_times": {"relaxation_and_ground_state": ["The learned potential PET-MAD, first guess at the structure, which DFT may not use (4 atoms): 15 s on 4 vCPUs (AMD EPYC).", "r²SCAN single point, 4 runs (4 atoms): from 4 s (486 k-points, light settings) to 7 s (128 k-points, spin-polarised) on 4 vCPUs (Intel Xeon), summing to 23 s.", "r²SCAN relaxation (4 atoms, 512 k-points, 4 steps): 15 s on 4 vCPUs (Intel Xeon).", "r²SCAN relaxation (4 atoms, 3,150 k-points, 5 steps): 5 s on 16 vCPUs (AMD EPYC).", "r²SCAN single point with band energies (4 atoms, 648 k-points, bands at 288 k-points): 9 s on 4 vCPUs (Intel Xeon).", "Together these used 5.5 vCPU-minutes."]}}